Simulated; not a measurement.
{"formula": "LaRhS3", "space_group": "Pnma", "property": "band gap under pressure", "method": {"name": "r²SCAN, from cells of slightly less and more volume with the shape and atoms relaxed, at 0 K", "program": "dft", "known_error": "In our tests of r²SCAN on nine mostly stiff crystals without moments, the gap's dE/d ln V was on average 1.0 eV from the measured one and its dE/dP 7 meV per GPa, though a soft crystal's error per GPa can be many times that."}, "caution": "Some of these results are doubtful; see the notes after them.", "values": {"gap_slope_with_pressure_meV_per_GPa": -5.4, "gap_slope_with_log_volume_eV": 0.53, "least_direct_gap_slope_with_log_volume_eV": 0.51, "hydrostatic_bulk_modulus_GPa": 98.4}, "structure": {"cell": {"a": 7.827, "b": 3.829, "c": 13.073}, "sites": [["La", "4c", 0.0987, 0.25, 0.1708], ["Rh", "4c", 0.3307, 0.25, 0.9498], ["S", "4c", -0.002, 0.25, 0.4006], ["S", "4c", 0.1849, 0.25, 0.7879], ["S", "4c", 0.3395, 0.25, 0.5013]], "relaxed_in": "r²SCAN", "starting_structure": "a calculated one from the Alexandria database"}, "ground_state": {"method": "r²SCAN", "program": "dft", "energy_above_hull_meV_per_atom": 8, "band_gap_eV": 0.86, "magnetic_order": "none"}, "notes_on_the_results": {"notes": ["With 2% less and more volume (steps of 0.02 in ln V), and the shape and atoms relaxed, the pressure changes by +2.07 and −1.87 GPa, which is a bulk modulus of 98.4 GPa. Each 1% of volume changes a by 0.43%, b by 0.23% and c by 0.34%.", "The r²SCAN gap changes by −11 meV when squeezed and by +10 meV when stretched, so dE/d ln V is 0.53 eV and dE/dP is −5.4 meV per GPa.", "The least direct gap changes by −11 meV when squeezed and by +9 meV when stretched, so its dE/d ln V is 0.51 eV and its dE/dP is −5.2 meV per GPa.", "A slope of under 1 eV in the volume is within the method's error, so even its sign is unsure.", "The remaining notes are on the crystal's structure and ground state.", "At its size, the gap in r²SCAN is typically 20 to 40% too narrow, by our tests, and can be under half the real one."]}, "run_times": {"this_property": ["r²SCAN relaxation in a fixed cell, 8 runs (20 atoms, 120 k-points): from 18 s (3 steps) to 30 s (5 steps) on 16 vCPUs (AMD EPYC), summing to 3.0 min.", "r²SCAN single point with band energies, 3 runs (20 atoms, 60 k-points): from 12 s (bands at 29 k-points) to 13 s (bands at 42 k-points) on 16 vCPUs (AMD EPYC), summing to 37 s.", "Together these used 58 vCPU-minutes."]}}